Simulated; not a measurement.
{"formula": "YGaS3", "space_group": "Ama2", "property": "point defect", "of": {"defect": "interstitial S"}, "method": {"name": "r²SCAN+rVV10 supercell at one k-point, searched from several starting structures in PBEsol, corrected for its size, and set against HSE06's band edges", "program": "VASP 6.6.1, with our DFT code for the band edges and the permittivity, and pydefect 0.10.1 for the correction"}, "notes": ["Charges from 0 to −2 were calculated, in a supercell of 50 atoms whose images lie 10.0 Å apart. There, at one mean-value k-point, away from Γ, VASP relaxed nine defect structures with PBEsol, and then, with r²SCAN+rVV10, the best at each charge that the defect held. A relaxation stops, often at its first step in the second functional, once it is predicted to gain under 4 meV more in the first or 8 meV in the second, and that gain is counted. One that runs out of steps may have up to 50 meV left. The size correction (after Kumagai and Oba) uses a static permittivity of 5.8 to 11.4 by axis.", "Only its likeliest places were calculated, so a lower one may have been missed. Only the nearest neighbours are listed, so longer bonds may be left out. HSE06 often makes so wide a gap too narrow, by a few tenths of an eV or, in the widest, by over 2 eV, so levels may lie further from one edge or both than is given, and one just inside the true gap may be missed. The edges' error also passes into the formation energies of charged states, and of those with a shallow or localised carrier.", "The remaining notes are on the crystal's structure and ground state.", "The gap in r²SCAN+rVV10 is typically 20 to 30% too narrow, by our tests."], "caution": "Some of these results are doubtful; see the notes after them.", "values": {"host_band_gap_eV": 2.85, "stable_charges": [0, -2], "further_charges_may_be_stable": true, "transition_levels": [{"charges": "0/-2", "above_valence_band_eV": 2.02, "below_conduction_band_eV": 0.83}], "formation_energy_with_fermi_level_at_valence_band_top_eV": {"0": 0.39, "-2": 4.42}, "formation_energy_with_fermi_level_in_mid_gap_eV": 0.39, "growth_for_these_energies": {"favours_the_defect": "most", "chemical_potentials_from_elements_at_0_K_eV": {"S": -0.02}, "in_equilibrium_with": ["the phases into which the crystal would decompose, in its place", "solid Ga₂S₃ from the Materials Project", "solid Y₃GaS₆ from the Materials Project", "solid YS₂ (structure by analogy)"]}, "opposite_growth": {"chemical_potentials_from_elements_at_0_K_eV": {"S": -0.98}, "in_equilibrium_with": ["the phases into which the crystal would decompose, in its place", "solid Ga₂S₃ from the Materials Project", "solid GaS from the Materials Project"], "adds_to_formation_energy_eV": 0.96}}, "structure": {"cell": {"a": 3.861, "b": 20.722, "c": 6.328}, "sites": [["Y", "4b", 0.25, 0.1698, 0], ["Ga", "4b", 0.25, 0.3834, 0.0646], ["S", "4b", 0.25, 0.0713, 0.7063], ["S", "4b", 0.25, 0.2822, 0.2301], ["S", "4b", 0.25, 0.39, 0.7133]], "relaxed_in": "r²SCAN+rVV10", "starting_structure": "a calculated one from the Alexandria database"}, "ground_state": {"method": "r²SCAN+rVV10", "program": "our DFT code", "energy_above_hull_meV_per_atom": 63, "magnetic_order": "none"}, "notes_on_the_results": {"notes": ["Aligned by the mean electrostatic potential, HSE06's valence-band top lies 0.38 eV below r²SCAN+rVV10's, and its conduction-band bottom 0.24 eV above r²SCAN+rVV10's, whose gap is 2.22 eV with the supercell's settings. Unless it is said below, a deep level stays put while those edges move, so its depth changes by that edge's shift.", "The level (0/−2) takes more than one electron at once (negative U), and there the charge −1 lies 0.26 eV higher with its hole self-trapped (and its self-interaction taken out).", "At a charge of −2, it has 1 Ga at 2.26 Å and 3 Y at 2.73 Å, and one S atom has moved 1.2 Å away from it. At a charge of 0, it has 1 S at 2.06 Å, and one S atom has moved 1.0 Å away from it.", "These energies put the crystal 63 meV per atom above its competing phases of other formulas, so it is taken as level with them, which narrows the chemical potentials' range or fixes them. From its element at 0 K, whatever else that would form, it costs 0.02 eV less.", "The following capture's numbers are only for information, and aren't settled, since one of its two states is never stable. At a charge of −1 the defect can capture an electron from the conduction-band bottom, which frees 1.09 eV. The atoms then move, by 3.0 amu^½ Å in mass-weighted distance, and give 0.84 eV to phonons, so the emission peaks at 0.25 eV. Of that relaxation, 0.17 eV is the correction for the cell's size, mostly for the ions' polarisation beyond it. The motion and its forces are only those within the cell. By the forces that set off that motion, the phonons' mean energy is 34 meV, and so the Huang–Rhys factor is 25. That makes the band 0.40 eV wide at half its height in the cold, and 0.53 eV at 300 K. The two states' parabolas cross 0.02 eV up, which is the classical barrier to capture without light. Any error in HSE06's gap passes into these energies. This capture is at the level (−1/−2), 1.75 eV above the valence-band top and 1.09 eV below the conduction-band bottom. That isn't among the levels above, since the state at a charge of −1 misses being stable by 0.26 eV where it comes nearest. In that state the hole traps itself. It is shared by two S, which close from 3.06 to 2.74 Å and hold 40% and 26% of its orbital.", "No run was made at a positive charge, since the search stops where PBEsol shows no level of the defect's own for more holes, so such a state isn't ruled out.", "With the Fermi level at the valence-band top, the formation energy is 2.67 eV at a charge of −1. By these runs that charge is never stable.", "With the Fermi level less than 0.64 eV below the conduction-band bottom its energy is below zero, so it would form until it had pushed the Fermi level back. No growth is in equilibrium with so unstable a crystal. Its own atoms' chemical potentials are on average 0.06 eV higher than those that are used, and one element's may be many times that, which would shift the formation energies, but not the levels."], "on_the_method": {"known_error": "This sort of defect wasn't checked systematically, but donors' levels deeper than 0.1 eV were 0.4 eV from measured ones on average, and anion vacancies' 0.6 eV; formation energies were 0.5 eV off for Schottky and Frenkel pairs, nearly all in halides, and a like calculation of neutral oxygen vacancies was 0.8 eV off."}}, "run_times": {"this_property": ["Our DFT code, r²SCAN single point, 2 runs (10 atoms): 8 s (36 k-points) and 15 s (144 k-points) on 4 vCPUs (AMD EPYC).", "Our DFT code, r²SCAN single point with band energies, 2 runs (10 atoms, 36 k-points): 12 s (bands at 9 k-points) and 25 s (bands at 61 k-points) on 4 vCPUs (AMD EPYC).", "Our DFT code, HSE06 single point with band energies (10 atoms, 36 k-points, bands at 1 k-point): 29 s on 16 vCPUs (AMD EPYC).", "Our DFT code, r²SCAN single point with band energies (10 atoms, 72 k-points, bands at 4 k-points): 17 s on 4 vCPUs (Intel Xeon).", "Our DFT code, r²SCAN DFPT Γ-point phonons, permittivity and Born charges with their ground state (10 atoms, 60 k-points, further k-points of its own for the field's response): 22 s on 16 vCPUs (AMD EPYC).", "pydefect, finite-size charge corrections, 13 runs: 2 s each on 4 vCPUs (AMD EPYC), summing to 26 s.", "Its runs, timed or not, include those on the perfect crystal, and any on an element, but not those behind its hull of competing phases."]}}